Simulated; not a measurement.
{"formula": "Sc2Te3", "space_group": "Fddd", "property": "lattice thermal conductivity", "of": {"temperature_K": 300}, "method": {"name": "the phonons' Boltzmann equation with three-phonon, four-phonon and isotope scattering, and wave-like tunnelling between branches, on forces from r²SCAN+rVV10", "program": "The DFT code, phono3py 4.13 and FourPhonon 1.3, with our own scripts for the force constants", "known_error": "In our test of r²SCAN near 300 K on 44 crystals that are bonded in three dimensions, it lay typically 13% above single crystals' measured values and 50% above polycrystals', and one in ten was off by a factor of 2."}, "notes": ["The conductivity is a mean over directions, for the perfect lattice as it is at 0 K, whether or not that survives to this temperature.", "The force constants were fitted to the forces in 70 randomly displaced supercells, without the long-range forces of Born charges, for which the crystal's gap in r²SCAN+rVV10 is too narrow.", "The strongest bonds set the cubic forces' share, which says little of a loosely held atom.", "The carriers' medians are weighted by the heat that each mode carries, and that of the free path needn't be the product of the other two. These medians follow whichever modes still carry the heat, so more scattering can raise them.", "Branches are counted from the lowest at each wavevector.", "The phonons' mesh has 300 wavevectors, and a listed mode's share of the heat is that of all its equivalent wavevectors together. The modes nearest Γ also stand for the longer waves that the mesh misses, so their shares, and those of the lowest frequencies, depend on the mesh.", "Tunnelling between branches is in the conductivity, and is left out of the shares of the heat and of the medians.", "The grains' walls are taken to scatter every phonon. The values by axis within one grain have the bulk crystal's tunnelling.", "An element's sites are numbered in the order in which the structure lists them.", "Wavevectors q are in the reciprocal axes of the conventional cell.", "The values leave out spin–orbit coupling.", "The remaining notes are on the crystal's structure and ground state.", "With spin–orbit coupling a gap in r²SCAN+rVV10 is usually too narrow, so it needn't be nearer the real one than the gap without."], "caution": "The crystal's structure or ground state is in some doubt; see the notes after the results.", "structure": {"origin_choice": 2, "cell": {"a": 8.255, "b": 11.661, "c": 24.681}, "sites": [["Sc", "16g", 0.125, 0.125, 0.0428], ["Sc", "16g", 0.125, 0.125, 0.3746], ["Te", "16e", 0.378, 0.125, 0.125], ["Te", "32h", 0.1247, 0.3749, 0.5419]], "relaxed_in": "r²SCAN+rVV10", "starting_structure": "a measured one from the Crystallography Open Database"}, "values": {"conductivity_W_per_m_K": 3.5, "conductivity_by_axis_W_per_m_K": {"a": 3.4, "b": 3.7, "c": 3.4}, "isotopically_pure_conductivity_W_per_m_K": 3.5, "conductivity_in_100_nm_grains_W_per_m_K": 2.0, "conductivity_by_axis_within_one_100_nm_grain_W_per_m_K": {"a": 1.9, "b": 2.1, "c": 1.9}, "frequency_below_which_heat_is_carried_in_100_nm_grains_cm-1": {"50%": 44, "90%": 122}, "percent_of_heat_by_the_lowest_three_branches_in_100_nm_grains": 56, "lattice_thermal_diffusivity_mm2_per_s": 2.6, "isochoric_heat_capacity_MJ_per_m3_K": 1.34, "heat_carriers": {"median_free_path_nm": 72, "median_speed_km_per_s": 1.9, "median_lifetime_ps": 34, "percent_of_heat_capacity_that_carries_half_the_heat": 0.77}, "frequency_below_which_heat_is_carried_cm-1": {"50%": 35, "90%": 82}, "percent_of_heat_by_frequency_cm-1": {"0 to 20": 23, "20 to 40": 40, "40 to 60": 19, "60 to 80": 6, "80 to 100": 3, "100 to 120": 1, "120 to 140": 2, "over 140": 4}, "percent_of_heat_by_branch": {"1": 31, "2": 20, "3": 22, "4": 5, "5": 5, "6": 2, "7 to 60": 16}, "modes_that_carry_the_most_heat": [{"branch": 2, "at": "q = (0, 1/5, 0)", "equivalent_wavevectors": 2, "frequency_cm-1": 12, "speed_km_per_s": 2.0, "lifetime_ps": 390, "percent_of_heat": 3.7}, {"branch": 1, "at": "q = (0, 0, 1/3)", "equivalent_wavevectors": 2, "frequency_cm-1": 10, "speed_km_per_s": 2.1, "lifetime_ps": 420, "percent_of_heat": 3.0}, {"branch": 3, "at": "q = (0, 0, 1/3)", "equivalent_wavevectors": 2, "frequency_cm-1": 18, "speed_km_per_s": 3.9, "lifetime_ps": 120, "percent_of_heat": 3.0}, {"branch": 1, "at": "q = (1/5, 0, 1/3)", "equivalent_wavevectors": 4, "frequency_cm-1": 19, "speed_km_per_s": 2.0, "lifetime_ps": 140, "percent_of_heat": 2.9}, {"branch": 3, "at": "q = (1/5, 1/5, 0)", "equivalent_wavevectors": 4, "frequency_cm-1": 36, "speed_km_per_s": 3.2, "lifetime_ps": 54, "percent_of_heat": 2.8}, {"branch": 1, "at": "q = (0, 1/5, 0)", "equivalent_wavevectors": 2, "frequency_cm-1": 12, "speed_km_per_s": 2.1, "lifetime_ps": 280, "percent_of_heat": 2.7}, {"branch": 1, "at": "q = (1/5, 0, 0)", "equivalent_wavevectors": 2, "frequency_cm-1": 17, "speed_km_per_s": 2.1, "lifetime_ps": 180, "percent_of_heat": 2.6}, {"branch": 3, "at": "q = (1/5, 1/5, 1/3)", "equivalent_wavevectors": 8, "frequency_cm-1": 39, "speed_km_per_s": 3.2, "lifetime_ps": 28, "percent_of_heat": 2.5}], "heat_capacity_weighted_anharmonic_linewidth_percent_of_frequency": 1.6, "cubic_forces_at_classical_thermal_displacements_percent_of_harmonic": 19, "four_phonon_percent_of_heat_carrying_phonons_scattering": 5, "tunnelling_percent_of_conductivity": 6}, "ground_state": {"method": "r²SCAN+rVV10", "program": "dft", "energy_above_hull_meV_per_atom": 0, "magnetic_order": "none"}, "notes_on_the_results": {"notes": ["The conductivity would be 5% higher without four-phonon scattering, and 4% higher in the relaxation-time approximation.", "Our own correction for the longest sound waves, which phono3py's mesh samples poorly, gives 13% of the conductivity.", "Tunnelling isn't calculated again for the mean values without four-phonon scattering, with one isotope of each element and in grains, but is held at 0.21 W/(m K).", "By the fitted force constants, the lowest optical mode at Γ is 46 cm⁻¹, moving the atoms mostly along b, with 78% of its kinetic energy on Te (41% on Te1 and 37% on Te2) and 22% on Sc (16% on Sc2); and the lowest mode of the waves that double the cell, at the zone-boundary point q = (0, 0, 1), is 28 cm⁻¹, moving the atoms mostly along b, with 81% of its kinetic energy on Te (52% on Te2 and 29% on Te1) and 19% on Sc (10% on Sc2). Under 40 cm⁻¹ the fit can be off by tens of cm⁻¹, and can hide a weak instability.", "A separate calculation of its harmonic spectrum, by frozen waves, found no imaginary mode at its own wavevectors.", "The remaining notes are on the crystal's structure and ground state.", "In r²SCAN+rVV10, a gap as narrow as this crystal's is often half the real one, or less."]}, "run_times": {"this_property": ["Drawing of randomly displaced supercells: 2 s on 4 vCPUs (Intel Xeon).", "r²SCAN+rVV10 single point, 74 runs: from 33 s (60 atoms, 12 k-points) to 2.5 min (100 atoms, 12 k-points) on 16 vCPUs, summing to 1.7 h.", "phono3py and FourPhonon, phonon Boltzmann transport with three-phonon scattering and randomly sampled four-phonon processes, after a fit of force constants to given forces (20 atoms, 300 three-phonon q-points): 4.5 min on 16 vCPUs (AMD EPYC).", "Together these used 28 vCPU-hours."]}}